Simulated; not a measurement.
{"formula": "C19H11Cl2MnN3", "space_group": "P-1", "property": "orbital make-up of the electronic states", "method": {"name": "r²SCAN+rVV10, with Löwdin's projections of the states", "program": "our DFT code", "known_error": "In our tests on 61 crystals, our DFT code and VASP agreed within 0.05 eV on a centre and 1 point on a share nine times in ten, but another choice of orbitals often changes a share by 10 to 60% of itself, and typically moves a centre by 0.1 eV, or by 0.3 for an early metal's d and 0.7 for a metal's p."}, "notes": ["Our DFT code projects the states on free atoms' orbitals, made orthogonal by Löwdin's method, and our own script averages over energy, so counts and shares are approximate.", "A shell's centre is the mean energy of the middle 80% of its filled states, over all its element's atoms, and its marks are the means around their 10% and 90% points. Its count includes its share of the bonds, so a formally empty shell has one too.", "What a shell has below the lowest energy that is counted, as in the 2s bands of N, O and F, is left out, so its count can be short.", "Energies are from the valence-band top, and states are counted down to −12 eV. A shell may have gaps between its marks, so its centre is a mean and needn't be a level. Weight in a distant band can pull a mark far out, and the centre too.", "The shares of the highest filled and the lowest empty state are means over any states that are degenerate with them. Those within 0.3 eV can differ, since a flatter band nearby can outweigh that state.", "The rest of the states lies in shells that aren't named, such as most elements' outer s, or in no orbital, as between the atoms. Most metals' empty p shells aren't projected on, so their neighbours' counts and shares take in part of that weight.", "The remaining notes are on the crystal's structure and ground state.", "Without a U, the gap in r²SCAN+rVV10 of a compound with moments on an open d shell can be several times too narrow.", "r²SCAN+rVV10 can choose the wrong magnetic order, or give one to a crystal that really has none."], "caution": "The crystal's structure or ground state is in some doubt; see the notes after the results.", "values": {"filled_shells": {"Mn 3d": {"electrons_per_atom": 5.2, "centre_eV": -1.95, "lower_mark_eV": -3.8, "upper_mark_eV": -0.3}, "C 2p": {"electrons_per_atom": 2.6, "centre_eV": -5.81, "lower_mark_eV": -9.6, "upper_mark_eV": -2.2}, "N 2p": {"electrons_per_atom": 3.4, "centre_eV": -5.2, "lower_mark_eV": -9.2, "upper_mark_eV": -2.3}, "H 1s": {"electrons_per_atom": 0.6, "centre_eV": -6.61, "lower_mark_eV": -9.9, "upper_mark_eV": -4.2}, "Cl 3p": {"electrons_per_atom": 5.7, "centre_eV": -2.43, "lower_mark_eV": -3.6, "upper_mark_eV": -1.2}}, "shares_within_0.3_eV_of_the_valence_band_top_percent": {"Mn 3d": 56, "N 2p": 21, "Cl 3p": 8, "C 2p": 5, "H 1s": 1, "the rest": 8}, "shares_within_0.3_eV_of_the_conduction_band_bottom_percent": {"C 2p": 71, "N 2p": 22, "Mn 3d": 3, "Cl 3p": 1, "the rest": 3}, "shares_of_the_highest_filled_state_percent": {"Mn 3d": 55, "N 2p": 21, "Cl 3p": 9, "C 2p": 5, "H 1s": 1, "the rest": 8}, "shares_of_the_lowest_empty_state_percent": {"C 2p": 74, "N 2p": 19, "Mn 3d": 3, "the rest": 4}, "other_spins_edge_below_the_valence_band_top_eV": 1.09, "other_spins_edge_above_the_conduction_band_bottom_eV": 0.09, "top_and_bottom_have_opposite_spins": true}, "structure": {"cell": {"a": 7.182, "b": 9.358, "c": 12.622, "alpha": 96.75, "beta": 97.06, "gamma": 108.69}, "sites": [["Mn", "2i", 0.0029, 0.21, 0.2604], ["C", "2i", 0.0244, 0.3438, 0.8055], ["C", "2i", 0.0509, 0.5009, 0.8066], ["C", "2i", 0.0945, 0.7599, 0.2855], ["C", "2i", 0.1361, 0.5466, 0.3635], ["C", "2i", 0.1183, 0.3013, 0.8974], ["C", "2i", 0.1761, 0.7069, 0.3726], ["C", "2i", 0.1654, 0.6138, 0.898], ["C", "2i", 0.2071, 0.4827, 0.451], ["C", "2i", 0.2213, 0.2681, 0.5172], ["C", "2i", 0.2297, 0.4088, 0.9839], ["C", "2i", 0.2562, 0.5678, 0.9869], ["C", "2i", 0.2732, 0.8647, 0.9799], ["C", "2i", 0.2908, 0.8025, 0.4712], ["C", "2i", 0.3162, 0.5809, 0.5475], ["C", "2i", 0.3299, 0.3558, 0.6166], ["C", "2i", 0.357, 0.7422, 0.5551], ["C", "2i", 0.3642, 0.6834, 0.075], ["C", "2i", 0.3711, 0.8315, 0.0719], ["C", "2i", 0.379, 0.5125, 0.6321], ["N", "2i", 0.0289, 0.4479, 0.2755], ["N", "2i", 0.1617, 0.3291, 0.4356], ["N", "2i", 0.1752, 0.7596, 0.8941], ["H", "2i", 0.1205, 0.8813, 0.2883], ["H", "2i", 0.0976, 0.1812, 0.8967], ["H", "2i", 0.1805, 0.1444, 0.5046], ["H", "2i", 0.2736, 0.9801, 0.9766], ["H", "2i", 0.297, 0.3737, 0.0535], ["H", "2i", 0.3196, 0.9246, 0.4796], ["H", "2i", 0.3715, 0.2967, 0.6792], ["H", "2i", 0.4407, 0.8156, 0.6303], ["H", "2i", 0.4387, 0.6548, 0.1454], ["H", "2i", 0.4491, 0.922, 0.1398], ["H", "2i", 0.4654, 0.5848, 0.7073], ["Cl", "2i", 0.2221, 0.0143, 0.7061], ["Cl", "2i", 0.2613, 0.1563, 0.1865]], "relaxed_in": "r²SCAN+rVV10", "starting_structure": "a measured one from the Crystallography Open Database"}, "ground_state": {"method": "r²SCAN+rVV10", "program": "our DFT code", "energy_above_hull_meV_per_atom": 183, "magnetic_order": "ferromagnetic", "kind_of_order_is_decided_in_this_method": false}, "notes_on_the_results": {"notes": ["The remaining notes are on the crystal's structure and ground state.", "Its volume ends 6% smaller than in the measured structure from which it began. The calculation leaves out thermal and zero-point expansion.", "The magnetic order is undecided, since the lowest states are too close to rank with confidence. The spins lie 7.2 Å or more apart and hardly couple, so they would be paramagnetic at all but the lowest temperatures.", "The gap depends on the order: in r²SCAN+rVV10 and on the same k-points, another state, with opposed spins and no net moment, has a gap that is 0.08 eV wider."]}, "run_times": {"this_property": ["Our DFT code, r²SCAN+rVV10 single point with density of states (72 atoms, 36 k-points, 315-point k-mesh for the density of states, spin-polarised): 17 min on 16 vCPUs (Intel Xeon)."]}}